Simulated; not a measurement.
{"formula": "MgSnP2", "space_group": "I-42d", "property": "effective masses", "method": {"name": "r²SCAN without spin–orbit coupling or phonons, as the bare bands' conductivity masses, averaged over each edge's carriers at 300 K", "program": "The DFT code and BoltzTraP2 26.3.1", "known_error": "In our tests against HSE06 with spin–orbit coupling, r²SCAN's mean masses were 8% off for the electrons of 12 semiconductors and 13% off for the holes of nine, which were mostly too light."}, "notes": ["A carrier's mass is the harmonic mean over directions.", "The distance to the next band is the least at one k-point, among the states within 0.1 eV of the edge.", "The remaining notes are on the crystal's structure and ground state.", "The gap in r²SCAN is typically 20 to 30% too narrow, by our tests."], "values": {"electron_mass_mₑ": 0.19, "electron_masses_by_direction_mₑ": {"in the ab plane": 0.19, "along c": 0.19}, "electron_density_of_states_mass_mₑ": 0.18, "effective_density_of_conduction_states_at_300_K_per_cm3": 1.9e+18, "conduction_bottom_at": "Γ", "distance_to_the_next_conduction_band_eV": 0.15, "hole_mass_mₑ": 0.62, "hole_masses_by_direction_mₑ": {"in the ab plane": 0.66, "along c": 0.56}, "hole_density_of_states_mass_mₑ": 0.8, "effective_density_of_valence_states_at_300_K_per_cm3": 1.8e+19, "valence_top_at": "Γ", "distance_to_the_next_valence_band_eV": 0.01}, "structure": {"cell": {"a": 5.901, "c": 11.494}, "sites": [["Mg", "4a", 0, 0, 0], ["Sn", "4b", 0, 0, 0.5], ["P", "8d", 0.2538, 0.25, 0.125]], "relaxed_in": "r²SCAN", "starting_structure": "a calculated one from the Materials Project"}, "ground_state": {"method": "r²SCAN", "program": "dft", "energy_above_hull_meV_per_atom": 0, "magnetic_order": "none"}, "run_times": {"this_property": ["r²SCAN single point with band energies (8 atoms, 75 k-points, bands at 30 k-points): 8 s on 4 vCPUs (AMD EPYC).", "r²SCAN single point with band energies, 5 runs (8 atoms, 75 k-points): from 6 s (bands at 166 k-points) to 27 s (bands at 320 k-points) on 16 vCPUs, summing to 96 s.", "BoltzTraP2, band interpolation and Boltzmann transport (8 atoms, 7 bands, 665 irreducible k-points): 15 s on 4 vCPUs (Intel Xeon).", "Together these used 27 vCPU-minutes."]}}